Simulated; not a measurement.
{"formula": "Ba2AuSb3", "space_group": "Fmmm", "property": "band gap", "method": {"name": "HSE06, without phonons or spin–orbit coupling, but for the values that name the coupling", "program": "dft", "known_error": "In our tests HSE06 closed several narrow gaps, of up to 0.3 eV, and an optical one of 0.75 eV. A zero can also be false where the real crystal has a lower symmetry."}, "values": {"band_gap_eV": 0.0, "band_gap_with_spin_orbit_eV": 0.0}, "structure": {"cell": {"a": 9.617, "b": 10.39, "c": 16.215}, "sites": [["Ba", "8f", 0.25, 0.25, 0.25], ["Ba", "8g", 0.2418, 0, 0], ["Au", "8i", 0, 0, 0.3253], ["Sb", "8i", 0, 0, 0.1614], ["Sb", "16m", 0, 0.2204, 0.4114]], "relaxed_in": "r²SCAN+rVV10", "starting_structure": "a calculated one from the Alexandria database"}, "ground_state": {"method": "r²SCAN+rVV10", "program": "dft", "energy_above_hull_meV_per_atom": 87, "band_gap_eV": 0.0, "band_gap_with_spin_orbit_eV": 0.0, "magnetic_order": "none"}, "notes_on_the_results": {"notes": ["When HSE06 is made self-consistent with spin–orbit coupling, there is still no gap."]}, "run_times": {"this_property": ["HSE06 single point with band energies (12 atoms, 45 k-points, bands at 11 k-points): 31 s on 16 vCPUs (AMD EPYC).", "r²SCAN+SOC single point with band energies (12 atoms, 75 k-points, with a search for the band edges over many further k-points): 47 s on 16 vCPUs (AMD EPYC).", "HSE06+SOC single point with band energies (12 atoms, 45 k-points, bands at 3 k-points): 5.3 min on 32 vCPUs (Intel Xeon).", "r²SCAN single point, 2 runs (12 atoms): 8 s (32 k-points) and 25 s (200 k-points) on 4 vCPUs (AMD EPYC).", "r²SCAN single point with band energies (12 atoms, 128 k-points, bands at 102 k-points): 21 s on 16 vCPUs (AMD EPYC).", "Together these used 3.3 vCPU-hours."]}}